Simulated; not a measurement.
{"formula": "Cr5B3", "space_group": "I4/mcm", "property": "relaxed structure and ground state", "method": {"name": "r²SCAN+rVV10", "program": "dft", "in_general": "The crystal is relaxed with density functional theory in a plane-wave PAW code, using r²SCAN+rVV10, with spin. That is r²SCAN, a meta-GGA functional, with the nonlocal rVV10 term for dispersion forces. DFT starts from a learned potential's guess (PET-MAD or PET-OMat) where that lies near the starting structure, and from the starting structure too where the guess goes far. A few collinear magnetic orders are tried wherever a moment survives, and the relaxation keeps the starting symmetry unless such an order lowers it. All this is at 0 K, for perfectly ordered crystals, without zero-point energy, spin–orbit coupling or a Hubbard U.", "caveats": ["r²SCAN puts the magnetic metals Cr, Fe and Co too low in energy beside many of their compounds, so one that has been made can seem unstable, most of all where that element is among its competing phases. In our tests, the formation energies of CoSb, Co₂P, Zr₂Co, HfCo₂, FeGe, FeSi and Cr₃Si lay about 0.1 to 0.2 eV per atom above measured ones, but those of Pt's alloys with Cr or Fe (CrPt₃, FePt, FePt₃ and Fe₃Pt) lay about as far below."]}, "notes": ["r²SCAN puts the magnetic metals Cr, Fe and Co too low in energy beside many of their compounds, so one that has been made can seem unstable, most of all where that element is among its competing phases. In our tests, the formation energies of CoSb, Co₂P, Zr₂Co, HfCo₂, FeGe, FeSi and Cr₃Si lay about 0.1 to 0.2 eV per atom above measured ones, but those of Pt's alloys with Cr or Fe (CrPt₃, FePt, FePt₃ and Fe₃Pt) lay about as far below."], "structure": {"cell": {"a": 5.401, "c": 9.845}, "sites": [["Cr", "4c", 0, 0, 0], ["Cr", "16l", 0.1712, 0.6712, 0.146], ["B", "4a", 0, 0, 0.25], ["B", "8h", 0.3818, 0.8818, 0]], "relaxed_in": "r²SCAN+rVV10", "starting_structure": "a calculated one from the Materials Project", "before_relaxation": {"space_group": "I4/mcm", "cell": {"a": 5.41, "c": 9.864}, "sites": [["Cr", "4c", 0, 0, 0], ["Cr", "16l", 0.1711, 0.6711, 0.146], ["B", "4a", 0, 0, 0.25], ["B", "8h", 0.3819, 0.8819, 0]]}}, "values": {"volume_Å3_per_atom": 8.97, "density_g_per_cm3": 6.76, "formation_energy_eV_per_atom": -0.301, "cohesive_energy_eV_per_atom": 5.01, "band_gap_eV": 0.0, "magnetic_order": "none"}, "notes_on_the_results": {"notes": ["Relaxed Cr₅B₃: space group I4/mcm, 16 atoms in the primitive cell, 8.97 Å³ per atom, 6.76 g/cm³", "Neighbours: Cr1 has 6 B (4 at 2.16 and 2 at 2.46 Å) and 8 Cr at 2.46 Å [CrB₆ octahedron, uneven bonds]. Cr2 has 5 B (2 at 2.14, 1 at 2.16 and 2 at 2.25 Å) and 11 Cr at 2.38 to 2.87 Å. B1 has 10 Cr (8 at 2.25 and 2 at 2.46 Å). B2 has 1 B at 1.81 Å and 8 Cr (4 at 2.14 and 4 at 2.16 Å).", "Formation energy: −0.301 eV per atom, from antiferromagnetic bcc Cr (space group Im-3m) and α-rhombohedral B (space group R-3m).", "Cohesive energy: 5.01 eV per atom, from free atoms. The elements' own are Cr 3.75, B 6.30.", "Magnetism: no moments. No lower state came from starting with parallel or opposed spins. The first, coarse run had moments, which died in the relaxation.", "Band gap (r²SCAN+rVV10): none, so it is a metal. The density of states at the Fermi level, averaged over about 0.1 eV, is 0.69 per eV per atom."]}, "run_times": {"this_calculation": ["The learned potential PET-OMat, first guess at the structure, which DFT may not use (16 atoms): 9 s on 4 vCPUs (AMD EPYC).", "r²SCAN+rVV10 single point, 3 runs (16 atoms): from 6 s (245 k-points, light settings) to 8 s (75 k-points, spin-polarised) on 4 vCPUs (AMD EPYC), summing to 21 s.", "r²SCAN+rVV10 single point, 23 runs: from 5 s (16 atoms, 245 k-points, spin-polarised, light settings) to 23 s (32 atoms, 128 k-points, spin-polarised, light settings) on 16 vCPUs, summing to 3.8 min.", "r²SCAN+rVV10 relaxation, 6 runs (16 atoms, 245 k-points, spin-polarised): from 13 s (7 steps) to 27 s (9 steps) on 16 vCPUs (AMD EPYC), summing to 1.9 min.", "r²SCAN+rVV10 single point, 2 runs (16 atoms, 200 k-points, spin-polarised, light settings): 14 to 32 s each on 16 vCPUs (AMD EPYC).", "r²SCAN+rVV10 single point with band energies (16 atoms, 300 k-points, bands at 153 k-points): 7 s on 16 vCPUs (AMD EPYC).", "Together these used 1.8 vCPU-hours."]}}